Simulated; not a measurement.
{"formula": "AgGeF5", "space_group": "C2/c", "property": "spin–orbit splittings at the band edges", "method": {"name": "r²SCAN with spin–orbit coupling", "program": "dft", "known_error": "In our tests on 11 semiconductors with no atom heavier than tellurium, r²SCAN's split-off energies were typically 5% under the measured ones (in Carrier and Wei, arXiv:cond-mat/0403409), while its gaps are usually too narrow, and its spin splittings have had only one test against measurement (Sakano et al., arXiv:1205.3005)."}, "notes": ["The bands, and so the gap, were made self-consistent with spin–orbit coupling, with no atom moved.", "The crystal has an inversion, which with time reversal keeps every level twofold, so no band's spins are split.", "Coordinates of k are in the reciprocal axes of the conventional cell.", "The remaining notes are on the crystal's structure and ground state.", "r²SCAN puts Cu's and Ag's filled d levels too high, so such a compound's gap is typically 1 to 2 eV too narrow, and can close."], "caution": "The crystal's structure or ground state is in some doubt; see the notes after the results.", "values": {"r²SCAN_gap_without_the_coupling_eV": 2.57, "r²SCAN_gap_with_the_coupling_eV": 2.48, "valence_top_at": "near k = (0.46, 0.29, 0.08)", "conduction_bottom_at": "Γ", "valence_spin_splitting_meV": 0, "valence_spin_splitting_coefficient_α_eV_Å": 0, "conduction_spin_splitting_meV": 0, "conduction_spin_splitting_coefficient_α_eV_Å": 0}, "structure": {"cell": {"a": 8.733, "b": 6.578, "c": 7.497, "beta": 112.84}, "sites": [["Ag", "4e", 0, 0.478, 0.25], ["Ge", "4a", 0, 0, 0], ["F", "4e", 0, 0.0503, 0.25], ["F", "8f", 0.0639, 0.2563, -0.0023], ["F", "8f", 0.2082, 0.079, 0.6064]], "relaxed_in": "r²SCAN", "starting_structure": "a calculated one from the Open Quantum Materials Database"}, "ground_state": {"method": "r²SCAN", "program": "dft", "energy_above_hull_meV_per_atom": 18, "magnetic_order": "none"}, "notes_on_the_results": {"notes": ["Without the coupling, neither edge is a threefold level that lies clear of the other bands, so no split-off energy is given.", "The remaining notes are on the crystal's structure and ground state.", "The crystal lies 18 meV per atom above another structure of this formula, one from Alexandria in space group C2/c too but with its atoms arranged differently."]}, "run_times": {"this_property": ["r²SCAN+SOC single point with band energies (14 atoms, 48 k-points, with a search for the band edges over many further k-points): 13 s on 16 vCPUs (AMD EPYC)."]}}